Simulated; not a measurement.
{"formula": "TiMn2B4", "space_group": "Immm", "property": "optical response and colour of a metal", "method": {"name": "r²SCAN", "program": "dft", "known_error": "In our tests on 21 metals, its reflectance near 633 nm missed the measured one by 4 percentage points in the median, but by 19 to 28 in copper, TiN and AuAl₂, and in an earlier test by 38 in VN."}, "notes": ["The spectrum is that of independent particles, without local fields or spin–orbit coupling. The free electrons' damping isn't calculated, but taken as 0.1 eV. The transitions between bands are smeared by 0.1 eV, and their lifetimes, which would smooth peaks and dips, are left out.", "A reflectance is a flat surface's at normal incidence, and the colour is that of its mirror reflection in daylight. They and ε are means over polarisations. The film is free-standing and has that mean ε, and the sunlight is AM1.5G. The sphere is far smaller than the wavelength, and a value for a range is a mean over photon energy.", "These are the figures of the magnetic order that is given, and can change much with that order. The plasma energy and colour can be far off if the moments are false.", "The lowest plasmon is taken as the first energy at which ε₁ rises through zero with an ε₂ under 2, or under 5 if that zero is sharp. The strongest peak of energy loss can lie far higher. Over 8 eV ε₁ often grazes zero, so the plasmon can be many eV wide, and another zero could have counted. Its energy hasn't been tested against measurement.", "The remaining notes are on the crystal's structure and ground state.", "r²SCAN can give a metal moments that are too large, or that the real one lacks, and can choose the wrong order."], "structure": {"cell": {"a": 2.978, "b": 3.111, "c": 12.845}, "sites": [["Ti", "2a", 0, 0, 0], ["Mn", "4j", 0.5, 0, 0.1874], ["B", "4i", 0, 0, 0.4313], ["B", "4j", 0.5, 0, 0.3573]], "relaxed_in": "r²SCAN", "starting_structure": "a calculated one, made by putting other elements into a structure from the Materials Project or the Crystallography Open Database and relaxing it with the learned potential PET-OMat"}, "values": {"unscreened_plasma_energy_of_free_electrons_eV": 3.88, "least_unscreened_plasma_energy_over_polarisations_eV": 3.35, "polarisation_of_plasmon_and_onset": "along a", "lowest_plasmon_eV": 23.64, "interband_onset_eV": null, "reflectance_percent": {"450 nm": 49, "550 nm": 54, "633 nm": 55, "650 nm": 55}, "permittivity_at_633_nm": {"ε1": 3.0, "ε2": 24}, "interband_ε2": {"0.5 eV": 49, "0.75 eV": 31, "1 eV": 31, "1.25 eV": 30, "1.5 eV": 23, "2 eV": 23, "3 eV": 14, "5 eV": 9.1}, "colour_CIELAB": {"L*": 78, "a*": 1, "b*": 5, "C*": 5}, "sunlight_absorbed_by_an_opaque_piece_percent": 45, "daylight_through_a_10_nm_film_percent": 22, "width_of_hyperbolic_range_eV": 0.0, "absorption_of_a_small_sphere_in_water_um2_per_um3": {"400 to 700 nm": 14, "700 to 1350 nm": 5.0}, "mean_interband_ε2_from_800_to_2500_nm": 32}, "ground_state": {"method": "r²SCAN", "program": "dft", "energy_above_hull_meV_per_atom": 31, "magnetic_order": "ferromagnetic"}, "notes_on_the_results": {"notes": ["The free electrons' plasma energy is 3.88 eV (4.4 along a, 3.9 along b and 3.3 along c). The plasmon is given for light polarised along a, where the crystal conducts best. That polarisation's ε₁ first rises through zero at 1.14 eV, but with an ε₂ of 24 that is too damped to count as a plasmon. The lowest zero that is sharp, or has little loss, is the plasmon at 23.64 eV.", "For light polarised along a, the ε₂ of the transitions between bands is already over 1 at 0.3 eV, the lowest energy that is looked at, so no onset is given. A clear window, in which it stays under 1 just above the plasmon, is looked for only where the plasmon lies under 5 eV.", "At 633 nm, by axis, ε is 4.8 + 22i along a, 4.4 + 26i along b and −0.21 + 23i along c. Depending on the polarisation, it reflects 52% along a, 56% along b and 56% along c, a contrast of 4 points.", "The absorption of a small sphere of it in water has no strong, clear peak between 0.5 and 5 eV, but rises to 51 μm² per μm³ by 5 eV. The sphere's plasmon needs ε₁ near −3.5 and a small ε₂.", "From 4.74 eV to 6.82 eV, ε₁ is negative for one polarisation and positive for another, and that is the widest of several such stretches. But to count as hyperbolic it has to be larger in size than ε₂ in both, and no such range is 0.05 eV wide. Within that stretch it comes nearest at 5.12 eV, where ε is 0.12 + 7.5i along a, −0.68 + 9.9i along b and 1.1 + 9.1i along c."]}, "run_times": {"this_property": ["r²SCAN single point with independent-particle optics (7 atoms, 1,536 k-points, 768-point k-mesh for the optics, 67 bands, k·p interpolation between the k-points, spin-polarised): 42 s on 16 vCPUs (AMD EPYC)."]}}